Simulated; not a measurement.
{"formula": "Sr3Zn4Ga4", "space_group": "Immm", "property": "orbital make-up of the electronic states", "method": {"name": "r²SCAN, with Löwdin's projections of the states", "program": "our DFT code", "known_error": "In our tests on 61 crystals, our DFT code and VASP agreed within 0.05 eV on a centre and 1 point on a share nine times in ten, but another choice of orbitals often changes a share by 10 to 60% of itself, and typically moves a centre by 0.1 eV, or by 0.3 for an early metal's d and 0.7 for a metal's p."}, "notes": ["Our DFT code projects the states on free atoms' orbitals, made orthogonal by Löwdin's method, and our own script averages over energy, so counts and shares are approximate.", "A shell's centre is the mean energy of the middle 80% of its filled states, over all its element's atoms, and its marks are the means around their 10% and 90% points. Its count includes its share of the bonds, so a formally empty shell has one too.", "In our tests against measurement (in arXiv:1505.05245 and arXiv:2007.11150), r²SCAN put the d states of Zn and Cd 1.6 to 3.2 eV too high.", "Energies are from the Fermi level, and states are counted down to −17 eV. A shell may have gaps between its marks, so its centre is a mean and needn't be a level. Weight in a distant band can pull a mark far out, and the centre too.", "Densities of states are of both spins, and are converged to about 5%, except beside narrow peaks and in dips. Those at the Fermi level are averaged over about 0.1 eV, so beside a steep edge they take in its tail.", "The rest of the states lies in shells that aren't named, such as most elements' outer s, or in no orbital, as between the atoms. Most metals' empty p shells aren't projected on, so their neighbours' counts and shares take in part of that weight.", "The empty d shell of Sr is projected on for the shares, and not for the counts.", "The d shell of Sr is wide enough to take in part of the neighbours' states, so its weight at the Fermi level can be too high."], "values": {"filled_shells": {"Zn 3d": {"electrons_per_atom": 10.0, "centre_eV": -7.38, "lower_mark_eV": -7.7, "upper_mark_eV": -7.1}, "Ga 4s": {"electrons_per_atom": 1.6, "centre_eV": -6.18, "lower_mark_eV": -8.3, "upper_mark_eV": -2.3}, "Ga 4p": {"electrons_per_atom": 3.2, "centre_eV": -1.96, "lower_mark_eV": -5.5, "upper_mark_eV": -0.3}}, "states_at_the_fermi_level_per_eV_per_atom": 0.45, "mean_states_per_eV_per_atom_in_ranges_from_the_fermi_level": {"−1.5 to 0 eV": 0.51, "−0.3 to 0 eV": 0.47, "0 to 0.3 eV": 0.51, "0 to 1.5 eV": 0.37}, "shares_at_the_fermi_level_percent": {"Ga 4p": 53, "Sr 4d": 31, "Ga 4s": 2, "Zn 3d": 1, "the rest": 13}, "states_at_the_fermi_level_per_eV_per_atom_of_its_element": {"Sr 4d": 0.51, "Zn 3d": 0.013, "Ga 4s": 0.026, "Ga 4p": 0.66}}, "structure": {"cell": {"a": 4.361, "b": 4.417, "c": 26.065}, "sites": [["Sr", "2a", 0, 0, 0], ["Sr", "4j", 0.5, 0, 0.349], ["Zn", "4i", 0, 0, 0.2503], ["Zn", "4j", 0.5, 0, 0.0977], ["Ga", "4i", 0, 0, 0.45], ["Ga", "4j", 0.5, 0, 0.1961]], "relaxed_in": "r²SCAN", "starting_structure": "a calculated one from the Alexandria database"}, "ground_state": {"method": "r²SCAN", "program": "our DFT code", "energy_above_hull_meV_per_atom": 29, "magnetic_order": "none"}, "notes_on_the_results": {"notes": ["Within 1.5 eV of the Fermi level the density of states, per eV and atom and averaged over about 0.1 eV, is highest (0.56) at −0.85 eV. It stays above half of that from −2.33 to +1.18 eV, which reaches beyond those 1.5 eV. Within 1.5 eV of the Fermi level it is lowest (0.26) at +1.30 eV."]}, "run_times": {"this_property": ["Our DFT code, r²SCAN single point with density of states, 2 runs (11 atoms, 8×8×8 k-mesh, 15×15×15 k-mesh for the density of states): 54 to 59 s each on 16 vCPUs (AMD EPYC).", "Of these, the runs added for the analysis of the shells (methods run: r²SCAN) used 14 vCPU-minutes.", "Of these, the runs added for the analysis of the Fermi level (methods run: r²SCAN) used 16 vCPU-minutes.", "A calculation may also rest on runs that weren't added for it."]}}